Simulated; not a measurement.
{"formula": "Y3RhIr2In2Sn", "space_group": "Amm2", "property": "Mössbauer parameters", "of": {"nucleus": "119Sn"}, "method": {"name": "r²SCAN", "program": "dft", "known_error": "In our tests its isomer shifts missed 27 measured ones by 0.12 mm/s on average, and its splittings were typically a quarter off, and too large for tin(II)."}, "notes": ["The parameters are for atoms at rest. Velocities are for the γ ray of 23.87 keV. The splitting has the sign of eQVzz, for the excited level's tabulated quadrupole moment Q of −132 mb (Stone, IAEA, INDC(NDS)-0833, 2021).", "The isomer shift is against CaSnO₃ or SnO₂, from the density at the nucleus by a straight line that is fitted to the measured shifts of 27 sites. How well it ranks similar crystals hasn't been tested.", "Spin–orbit coupling is left out, which can move the gradients at and beside Ir, In and Sn. In our tests it moved some heavy elements' by next to nothing, and Bi's in Bi₂Se₃ by over half."], "values": {"sites": {"Sn": {"isomer_shift_mm_per_s": 1.66, "quadrupole_splitting_mm_per_s": -0.05, "Vzz_1e21_V_per_m2": 0.61, "asymmetry": 0.47, "Vzz_axis": "along a"}}}, "structure": {"cell": {"a": 3.895, "b": 13, "c": 7.501}, "sites": [["Y", "2a", 0, 0, 0], ["Y", "4d", 0, 0.2046, 0.385], ["Rh", "2a", 0, 0, 0.5832], ["Ir", "4e", 0.5, 0.1647, 0.0935], ["In", "4e", 0.5, 0.128, 0.7183], ["Sn", "2b", 0.5, 0, 0.3358]], "relaxed_in": "r²SCAN", "starting_structure": "a calculated one from the Open Quantum Materials Database"}, "ground_state": {"method": "r²SCAN", "program": "dft", "energy_above_hull_meV_per_atom": 3, "magnetic_order": "none"}, "notes_on_the_results": {"notes": ["At Sn, a coarser mesh of k-points changes the quadrupole splitting by 0.01 mm/s.", "By Löwdin's projections, Sn's valence shell holds 1.31 s and 2.83 p electrons, of which the p orbital along the axis of Vzz holds 0.95 electrons, and the two across it 0.94 each on average. These counts move charge from anions to cations, so they compare only between sites with like neighbours, and to about 0.03 electron. In our tests an imbalance of under 0.2 electron followed the gradient poorly. In a few test crystals an s electron was worth about +3.6 mm/s of shift, and a p electron −0.4."]}, "run_times": {"this_property": ["r²SCAN single point with electric field gradients, 2 runs (9 atoms): 24 s (1,040 k-points) and 40 s (2,112 k-points) on 16 vCPUs.", "r²SCAN single point (9 atoms, 480 k-points): 59 s on 4 vCPUs (AMD EPYC).", "Together these used 21 vCPU-minutes."]}}